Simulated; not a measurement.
{"formula": "VTe4", "space_group": "P4/nbm", "property": "magnetic moments under pressure", "method": {"name": "r²SCAN+rVV10, from cells of slightly less and more volume with the shape and atoms relaxed, at 0 K", "program": "dft", "known_error": "In our tests of r²SCAN on three strongly magnetic metals, the net moment's fall with pressure was within 12% of the measured one in two of them, but three times too small in YFe₂, and in 29 crystals whose d ln m/d ln V was 1 or more, another meta-GGA found no magnetic order in half, and typically differed by a factor of two in the rest."}, "notes": ["Its molecules, chains or layers are only weakly bound to one another, so the modulus, and any slope per GPa, is rough.", "The values leave out spin–orbit coupling.", "The remaining notes are on the crystal's structure and ground state.", "r²SCAN+rVV10 can give a metal moments that are too large, or that the real one lacks, and can choose the wrong order."], "caution": "The crystal's structure or ground state is in some doubt; see the notes after the results.", "values": {"log_moment_slope_with_log_volume": 0.72, "hydrostatic_bulk_modulus_GPa": 27.3}, "structure": {"origin_choice": 2, "cell": {"a": 6.281, "c": 7.194}, "sites": [["V", "2a", 0.25, 0.25, 0], ["Te", "8m", 0.0892, 0.9108, 0.2293]], "relaxed_in": "r²SCAN+rVV10", "starting_structure": "a calculated one from the Alexandria database"}, "ground_state": {"method": "r²SCAN+rVV10", "program": "dft", "energy_above_hull_meV_per_atom": 112, "magnetic_order": "antiferromagnetic", "kind_of_order_is_decided_in_this_method": false}, "notes_on_the_results": {"notes": ["With 2% less and more volume (steps of 0.02 in ln V), and the shape and atoms relaxed, in the same magnetic order, the pressure changes by +0.60 and −0.49 GPa, which is a bulk modulus of 27.3 GPa. Each 1% of volume changes a by 0.10% and c by 0.80%.", "The integral of the spin density's size, which is 0.53 μB per atom, changes by −1.49% when squeezed and by +1.38% when stretched, so d ln m/d ln V is 0.72.", "The remaining notes are on the crystal's structure and ground state.", "Another structure of this formula, one built by analogy in space group P4/mcc, lies 25 meV per atom below the crystal.", "The magnetic order is undecided, since the lowest states are too close to rank with confidence."]}, "run_times": {"this_property": ["r²SCAN+rVV10 relaxation in a fixed cell, 5 runs (20 atoms, 192 k-points, spin-polarised): from 22 s (1 step) to 85 s (4 steps) on 16 vCPUs (AMD EPYC), summing to 4.7 min."]}}